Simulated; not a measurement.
{"formula": "Mo2AlSi3", "space_group": "P4mm", "property": "orbital make-up of the electronic states", "method": {"name": "r²SCAN, with Löwdin's projections of the states", "program": "our DFT code", "known_error": "In our tests on 61 crystals, our DFT code and VASP agreed within 0.05 eV on a centre and 1 point on a share nine times in ten, but another choice of orbitals often changes a share by 10 to 60% of itself, and typically moves a centre by 0.1 eV, or by 0.3 for an early metal's d and 0.7 for a metal's p."}, "notes": ["Our DFT code projects the states on free atoms' orbitals, made orthogonal by Löwdin's method, and our own script averages over energy, so counts and shares are approximate.", "A shell's centre is the mean energy of the middle 80% of its filled states, over all its element's atoms, and its marks are the means around their 10% and 90% points. Its count includes its share of the bonds, so a formally empty shell has one too.", "Energies are from the Fermi level, and states are counted down to −17 eV. A shell may have gaps between its marks, so its centre is a mean and needn't be a level. Weight in a distant band can pull a mark far out, and the centre too.", "Densities of states are of both spins, and are converged to about 5%, except beside narrow peaks and in dips. Those at the Fermi level are averaged over about 0.1 eV, so beside a steep edge they take in its tail.", "The rest of the states lies in shells that aren't named, such as most elements' outer s, or in no orbital, as between the atoms. Most metals' empty p shells aren't projected on, so their neighbours' counts and shares take in part of that weight."], "structure": {"cell": {"a": 3.201, "c": 8.073}, "sites": [["Mo", "1a", 0, 0, 0], ["Mo", "1b", 0.5, 0.5, 0.4823], ["Al", "1a", 0, 0, 0.6623], ["Si", "1a", 0, 0, 0.3304], ["Si", "1b", 0.5, 0.5, 0.1617], ["Si", "1b", 0.5, 0.5, 0.8328]], "relaxed_in": "r²SCAN", "starting_structure": "a calculated one, made by putting other elements into a structure from the Materials Project or the Crystallography Open Database and relaxing it with the learned potential PET-OMat"}, "values": {"filled_shells": {"Mo 4d": {"electrons_per_atom": 5.6, "centre_eV": -2.31, "lower_mark_eV": -6.4, "upper_mark_eV": -0.5}, "Al 3p": {"electrons_per_atom": 2.1, "centre_eV": -3.89, "lower_mark_eV": -9.5, "upper_mark_eV": -0.6}, "Si 3p": {"electrons_per_atom": 2.6, "centre_eV": -3.88, "lower_mark_eV": -8.6, "upper_mark_eV": -1.1}}, "states_at_the_fermi_level_per_eV_per_atom": 0.43, "mean_states_per_eV_per_atom_in_ranges_from_the_fermi_level": {"−1.5 to 0 eV": 0.7, "−0.3 to 0 eV": 0.47, "0 to 0.3 eV": 0.38, "0 to 1.5 eV": 0.16}, "shares_at_the_fermi_level_percent": {"Mo 4d": 83, "Si 3p": 8, "Al 3p": 4, "the rest": 4}, "states_at_the_fermi_level_per_eV_per_atom_of_its_element": {"Mo 4d": 1.06, "Al 3p": 0.11, "Si 3p": 0.07}}, "ground_state": {"method": "r²SCAN", "program": "our DFT code", "energy_above_hull_meV_per_atom": 38, "magnetic_order": "none"}, "notes_on_the_results": {"notes": ["Within 1.5 eV of the Fermi level the density of states, per eV and atom and averaged over about 0.1 eV, is highest (1.27) at the lower end of that range. Within 1.5 eV of the Fermi level it is lowest (0.046) at +0.80 eV.", "The remaining notes are on the crystal's structure and ground state.", "The crystal lies 38 meV per atom above another structure of this formula, one built by analogy with a form of Mo₂AlGe₃, in space group P1."]}, "run_times": {"this_property": ["Our DFT code, r²SCAN single point with density of states (6 atoms, 605 k-points, 3,200-point k-mesh for the density of states): 26 s on 4 vCPUs (AMD EPYC)."]}}